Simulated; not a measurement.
{"series": "recombinative desorption, as the cover of the other sites changes (reaction: H* + H* → H₂(g); crystal: Si; face: (001)-2×1 with rebonded SB steps; at the two atoms of the upper terrace's last dimer (Si–H and Ge–H))", "what_changes": "the cover of the other sites", "about": "These values are gathered from the members' own records, and the series may have further members that aren't given here. A pair of members is compared in the methods that have both. The methods disagree on it if two put it in opposite orders, each by more than any stated margin, and it's otherwise too close to tell if one is within that margin. Signs are counted likewise. A percentage is null where the mean size is within the margin. Agreement between methods doesn't show that they're right.", "quantities": [{"quantity": "the barrier from the lowest earlier minimum on the surface to the saddle, in eV", "methods_and_checks": [{"for": ["H"], "about": "Plane-wave PAW DFT on slabs in the DFT code, with no zero-point terms. A learned potential proposed the structures, r²SCAN+rVV10 converged them, and any other method is a single point on those. This sort of step missed our check against measurements. Against 6 measured barriers to the desorption of H₂ from Si, Ge and diamond, and of HCl and HBr from Ge, with zero-point terms added and the lowest of our mechanisms for each, r²SCAN+rVV10 was off by 0.33 eV on average (15% of their mean size), and too high in 4. On the same structures the error was 0.34 eV (15%) in HSE06-D3(BJ), 0.43 eV (19%) in rev-vdW-DF2, 0.49 eV (21%) in RPBE. Of 8 differences over 0.3 eV between those cases, r²SCAN+rVV10 had the right sign in 8, and was off by 0.63 eV (39%) on average. Most of the references rest on desorption peaks with an assumed prefactor, and are uncertain by about 15%. The largest misses, on diamond, are each for one mechanism. RPBE has no dispersion term, so can put a state that dispersion binds, as it does a large adsorbed molecule, far too high. The methods' agreement is therefore also counted without it. A value “on a cluster” is a hybrid's on the slab, corrected to the named method on a cluster that is cut from it, and so isn't independent of that hybrid's."}, {"for": ["none"], "about": "Plane-wave PAW DFT on slabs in the DFT code, with no zero-point terms. A learned potential proposed the structures, r²SCAN+rVV10 converged them, and any other method is a single point on those. This sort of step missed our check against measurements. Against 6 measured barriers to the desorption of H₂ from Si, Ge and diamond, and of HCl and HBr from Ge, with zero-point terms added and the lowest of our mechanisms for each, r²SCAN+rVV10 was off by 0.33 eV on average (15% of their mean size), and too high in 4. On the same structures the error was 0.34 eV (15%) in HSE06-D3(BJ), 0.43 eV (19%) in rev-vdW-DF2, 0.49 eV (21%) in RPBE. Of 8 differences over 0.3 eV between those cases, r²SCAN+rVV10 had the right sign in 8, and was off by 0.63 eV (39%) on average. Most of the references rest on desorption peaks with an assumed prefactor, and are uncertain by about 15%. The largest misses, on diamond, are each for one mechanism. RPBE has no dispersion term, so can put a state that dispersion binds, as it does a large adsorbed molecule, far too high. The methods' agreement is therefore also counted without it."}], "members": [{"member": "H", "r²SCAN+rVV10": 2.21, "CCSD(T) on a cluster": 2.43, "HSE06-D3(BJ)": 2.21, "rev-vdW-DF2": 1.99, "RPBE": 2.01, "ωB97M-V on a cluster": 2.44}, {"member": "none", "note": "Its own record lists a doubt.", "r²SCAN+rVV10": 2.17, "HSE06-D3(BJ)": 2.2, "rev-vdW-DF2": 1.94, "RPBE": 1.97}], "agreement": {"margin": 0.03, "all methods but CCSD(T) on a cluster and RPBE and ωB97M-V on a cluster": {"on_each_member's_sign": {"agree": 2, "disagree": 0}, "on_each_pair's_order": {"agree": 0, "disagree": 0, "too_close_to_tell": 1}}, "all methods": {"on_each_member's_sign": {"agree": 2, "disagree": 0}, "on_each_pair's_order": {"agree": 0, "disagree": 0, "too_close_to_tell": 1}}, "HSE06-D3(BJ) against r²SCAN+rVV10": {"on_each_member's_sign": {"agree": 2, "disagree": 0}, "on_each_pair's_order": {"agree": 0, "disagree": 0, "too_close_to_tell": 1}, "mean_difference": 0.015, "mean_absolute_difference_as_percent_of_the_mean_size": 0.7, "mean_absolute_difference_in_changes_between_members_as_percent_of_their_mean_size": 75.0}, "rev-vdW-DF2 against r²SCAN+rVV10": {"on_each_member's_sign": {"agree": 2, "disagree": 0}, "on_each_pair's_order": {"agree": 1, "disagree": 0}, "mean_difference": -0.225, "mean_absolute_difference_as_percent_of_the_mean_size": 10.3, "mean_absolute_difference_in_changes_between_members_as_percent_of_their_mean_size": 25.0}, "RPBE against r²SCAN+rVV10": {"on_each_member's_sign": {"agree": 2, "disagree": 0}, "on_each_pair's_order": {"agree": 1, "disagree": 0}, "mean_difference": -0.2, "mean_absolute_difference_as_percent_of_the_mean_size": 9.1, "mean_absolute_difference_in_changes_between_members_as_percent_of_their_mean_size": 0.0}}}, {"quantity": "the largest rise on the whole way from the reactants to the products, any desorption included, in eV", "methods_and_checks": [{"for": ["H"], "about": "Plane-wave PAW DFT on slabs in the DFT code, with no zero-point terms. A learned potential proposed the structures, r²SCAN+rVV10 converged them, and any other method is a single point on those. This sort of step missed our check against measurements. Against 6 measured barriers to the desorption of H₂ from Si, Ge and diamond, and of HCl and HBr from Ge, with zero-point terms added and the lowest of our mechanisms for each, r²SCAN+rVV10 was off by 0.33 eV on average (15% of their mean size), and too high in 4. On the same structures the error was 0.34 eV (15%) in HSE06-D3(BJ), 0.43 eV (19%) in rev-vdW-DF2, 0.49 eV (21%) in RPBE. Of 8 differences over 0.3 eV between those cases, r²SCAN+rVV10 had the right sign in 8, and was off by 0.63 eV (39%) on average. Most of the references rest on desorption peaks with an assumed prefactor, and are uncertain by about 15%. The largest misses, on diamond, are each for one mechanism. RPBE has no dispersion term, so can put a state that dispersion binds, as it does a large adsorbed molecule, far too high. The methods' agreement is therefore also counted without it. A value “on a cluster” is a hybrid's on the slab, corrected to the named method on a cluster that is cut from it, and so isn't independent of that hybrid's."}, {"for": ["none"], "about": "Plane-wave PAW DFT on slabs in the DFT code, with no zero-point terms. A learned potential proposed the structures, r²SCAN+rVV10 converged them, and any other method is a single point on those. This sort of step missed our check against measurements. Against 6 measured barriers to the desorption of H₂ from Si, Ge and diamond, and of HCl and HBr from Ge, with zero-point terms added and the lowest of our mechanisms for each, r²SCAN+rVV10 was off by 0.33 eV on average (15% of their mean size), and too high in 4. On the same structures the error was 0.34 eV (15%) in HSE06-D3(BJ), 0.43 eV (19%) in rev-vdW-DF2, 0.49 eV (21%) in RPBE. Of 8 differences over 0.3 eV between those cases, r²SCAN+rVV10 had the right sign in 8, and was off by 0.63 eV (39%) on average. Most of the references rest on desorption peaks with an assumed prefactor, and are uncertain by about 15%. The largest misses, on diamond, are each for one mechanism. RPBE has no dispersion term, so can put a state that dispersion binds, as it does a large adsorbed molecule, far too high. The methods' agreement is therefore also counted without it."}], "members": [{"member": "H", "r²SCAN+rVV10": 2.21, "CCSD(T) on a cluster": 2.43, "HSE06-D3(BJ)": 2.21, "rev-vdW-DF2": 1.99, "RPBE": 2.01, "ωB97M-V on a cluster": 2.44}, {"member": "none", "note": "Its own record lists a doubt.", "r²SCAN+rVV10": 2.17, "HSE06-D3(BJ)": 2.2, "rev-vdW-DF2": 1.94, "RPBE": 1.97}], "agreement": {"margin": 0.03, "all methods but CCSD(T) on a cluster and RPBE and ωB97M-V on a cluster": {"on_each_member's_sign": {"agree": 2, "disagree": 0}, "on_each_pair's_order": {"agree": 0, "disagree": 0, "too_close_to_tell": 1}}, "all methods": {"on_each_member's_sign": {"agree": 2, "disagree": 0}, "on_each_pair's_order": {"agree": 0, "disagree": 0, "too_close_to_tell": 1}}, "HSE06-D3(BJ) against r²SCAN+rVV10": {"on_each_member's_sign": {"agree": 2, "disagree": 0}, "on_each_pair's_order": {"agree": 0, "disagree": 0, "too_close_to_tell": 1}, "mean_difference": 0.015, "mean_absolute_difference_as_percent_of_the_mean_size": 0.7, "mean_absolute_difference_in_changes_between_members_as_percent_of_their_mean_size": 75.0}, "rev-vdW-DF2 against r²SCAN+rVV10": {"on_each_member's_sign": {"agree": 2, "disagree": 0}, "on_each_pair's_order": {"agree": 1, "disagree": 0}, "mean_difference": -0.225, "mean_absolute_difference_as_percent_of_the_mean_size": 10.3, "mean_absolute_difference_in_changes_between_members_as_percent_of_their_mean_size": 25.0}, "RPBE against r²SCAN+rVV10": {"on_each_member's_sign": {"agree": 2, "disagree": 0}, "on_each_pair's_order": {"agree": 1, "disagree": 0}, "mean_difference": -0.2, "mean_absolute_difference_as_percent_of_the_mean_size": 9.1, "mean_absolute_difference_in_changes_between_members_as_percent_of_their_mean_size": 0.0}}}, {"quantity": "the reaction energy, in eV", "methods_and_checks": [{"for": ["H"], "about": "Plane-wave PAW DFT on slabs in the DFT code, with no zero-point terms. A learned potential proposed the structures, r²SCAN+rVV10 converged them, and any other method is a single point on those. This sort of step missed our check against measurements. Against 6 measured barriers to the desorption of H₂ from Si, Ge and diamond, and of HCl and HBr from Ge, with zero-point terms added and the lowest of our mechanisms for each, r²SCAN+rVV10 was off by 0.33 eV on average (15% of their mean size), and too high in 4. On the same structures the error was 0.34 eV (15%) in HSE06-D3(BJ), 0.43 eV (19%) in rev-vdW-DF2, 0.49 eV (21%) in RPBE. Of 8 differences over 0.3 eV between those cases, r²SCAN+rVV10 had the right sign in 8, and was off by 0.63 eV (39%) on average. Most of the references rest on desorption peaks with an assumed prefactor, and are uncertain by about 15%. The largest misses, on diamond, are each for one mechanism. RPBE has no dispersion term, so can put a state that dispersion binds, as it does a large adsorbed molecule, far too high. The methods' agreement is therefore also counted without it. A value “on a cluster” is a hybrid's on the slab, corrected to the named method on a cluster that is cut from it, and so isn't independent of that hybrid's."}, {"for": ["none"], "about": "Plane-wave PAW DFT on slabs in the DFT code, with no zero-point terms. A learned potential proposed the structures, r²SCAN+rVV10 converged them, and any other method is a single point on those. This sort of step missed our check against measurements. Against 6 measured barriers to the desorption of H₂ from Si, Ge and diamond, and of HCl and HBr from Ge, with zero-point terms added and the lowest of our mechanisms for each, r²SCAN+rVV10 was off by 0.33 eV on average (15% of their mean size), and too high in 4. On the same structures the error was 0.34 eV (15%) in HSE06-D3(BJ), 0.43 eV (19%) in rev-vdW-DF2, 0.49 eV (21%) in RPBE. Of 8 differences over 0.3 eV between those cases, r²SCAN+rVV10 had the right sign in 8, and was off by 0.63 eV (39%) on average. Most of the references rest on desorption peaks with an assumed prefactor, and are uncertain by about 15%. The largest misses, on diamond, are each for one mechanism. RPBE has no dispersion term, so can put a state that dispersion binds, as it does a large adsorbed molecule, far too high. The methods' agreement is therefore also counted without it."}], "members": [{"member": "H", "r²SCAN+rVV10": 1.8, "CCSD(T) on a cluster": 1.79, "HSE06-D3(BJ)": 1.8, "rev-vdW-DF2": 1.48, "RPBE": 1.38, "ωB97M-V on a cluster": 1.93}, {"member": "none", "note": "Its own record lists a doubt.", "r²SCAN+rVV10": 1.57, "HSE06-D3(BJ)": 1.59, "rev-vdW-DF2": 1.25, "RPBE": 1.13}], "agreement": {"margin": 0.03, "all methods but CCSD(T) on a cluster and RPBE and ωB97M-V on a cluster": {"on_each_member's_sign": {"agree": 2, "disagree": 0}, "on_each_pair's_order": {"agree": 1, "disagree": 0}}, "all methods": {"on_each_member's_sign": {"agree": 2, "disagree": 0}, "on_each_pair's_order": {"agree": 1, "disagree": 0}}, "HSE06-D3(BJ) against r²SCAN+rVV10": {"on_each_member's_sign": {"agree": 2, "disagree": 0}, "on_each_pair's_order": {"agree": 1, "disagree": 0}, "mean_difference": 0.01, "mean_absolute_difference_as_percent_of_the_mean_size": 0.6, "mean_absolute_difference_in_changes_between_members_as_percent_of_their_mean_size": 8.7}, "rev-vdW-DF2 against r²SCAN+rVV10": {"on_each_member's_sign": {"agree": 2, "disagree": 0}, "on_each_pair's_order": {"agree": 1, "disagree": 0}, "mean_difference": -0.32, "mean_absolute_difference_as_percent_of_the_mean_size": 19.0, "mean_absolute_difference_in_changes_between_members_as_percent_of_their_mean_size": 0.0}, "RPBE against r²SCAN+rVV10": {"on_each_member's_sign": {"agree": 2, "disagree": 0}, "on_each_pair's_order": {"agree": 1, "disagree": 0}, "mean_difference": -0.43, "mean_absolute_difference_as_percent_of_the_mean_size": 25.5, "mean_absolute_difference_in_changes_between_members_as_percent_of_their_mean_size": 8.7}}}]}